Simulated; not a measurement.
{"formula": "La4Al2O9", "space_group": "P2_1/c", "property": "point defect", "of": {"defect": "interstitial Al"}, "method": {"name": "HSE06 supercell at one k-point, with the atoms held where r²SCAN left them after a search in PBEsol, and corrected for its size", "program": "VASP 6.6.1, with our DFT code for the band gap and the permittivities, and pydefect 0.10.1 for the correction"}, "notes": ["Charges from +3 to +1 were calculated, in a supercell of 120 atoms whose images lie 11.5 Å apart. There, at one mean-value k-point, away from Γ, VASP relaxed eight defect structures with PBEsol, and then, with r²SCAN, the best at each charge that the defect held. A relaxation stops, often at its first step in the second functional, once it is predicted to gain under 4 meV more in the first or 8 meV in the second, and that gain is counted. One that runs out of steps may have up to 50 meV left. The size correction (after Kumagai and Oba) uses a static permittivity of 13.2 to 17.8 by axis.", "Only its likeliest places were calculated, so a lower one may have been missed. Only the nearest neighbours are listed, so longer bonds may be left out.", "The remaining notes are on the crystal's structure and ground state.", "The gap in r²SCAN is typically 20 to 30% too narrow, by our tests."], "caution": "Some of these results are doubtful; see the notes after them.", "values": {"host_band_gap_eV": 5.71, "stable_charges": null, "transition_levels": [{"charges": "+3/+1", "above_valence_band_eV": 4.09, "below_conduction_band_eV": 1.62}, {"charges": "+1/0", "above_valence_band_eV": null, "below_conduction_band_eV": null}]}, "structure": {"cell": {"a": 7.946, "b": 11.087, "c": 11.449, "beta": 109.82}, "sites": [["La", "4e", 0.0246, 0.0943, 0.2922], ["La", "4e", 0.1667, 0.6256, 0.5737], ["La", "4e", 0.3369, 0.1262, 0.9173], ["La", "4e", 0.4721, 0.5811, 0.188], ["Al", "4e", 0.1503, 0.1937, 0.6229], ["Al", "4e", 0.2721, 0.6957, 0.8689], ["O", "4e", 0.0633, 0.7392, 0.8778], ["O", "4e", 0.0703, 0.0079, 0.8981], ["O", "4e", 0.1374, 0.2284, 0.4708], ["O", "4e", 0.2029, 0.0445, 0.6748], ["O", "4e", 0.2694, 0.7172, 0.2388], ["O", "4e", 0.281, 0.2156, 0.2471], ["O", "4e", 0.279, 0.5443, 0.8268], ["O", "4e", 0.4146, 0.7336, 0.0172], ["O", "4e", 0.4252, 0, 0.1064]], "relaxed_in": "r²SCAN", "starting_structure": "a calculated one from the Materials Project"}, "ground_state": {"method": "r²SCAN", "program": "our DFT code", "energy_above_hull_meV_per_atom": 12, "magnetic_order": "none"}, "notes_on_the_results": {"notes": ["VASP then ran HSE06 on three of the defect's structures and on the perfect cell, with the atoms held. Those are the states that were stable in r²SCAN or might become so, and the hybrid hasn't tested any other charge. The valence-band top is the perfect cell's highest level, moved by r²SCAN's step from its k-point to the true top, and the gap of 5.7 eV is HSE06's by our DFT code.", "The study in r²SCAN has these doubts. No charge more negative than +1 was calculated. The defect may rearrange again to take more carriers, so which of those are stable isn't known. The hybrid ran only on its structures, so a level beside a charge of 0 isn't settled here either.", "As the Fermi level rises through the gap, the defect's charge seems to go from +3 to +1, then 0. (+3/+1) lies 4.09 eV above the valence-band top and 1.62 eV below the conduction-band bottom. It takes more than one electron at once (negative U), and there the charge +2 lies 0.15 eV higher. (+1/0) isn't settled: at a charge of 0, its electron might trap itself in so polar a crystal, and no distortion that would trap it was calculated. It isn't known whether the defect can turn negative.", "Counting from the valence-band top, the study from r²SCAN's energies, in the same gap, has (+3/+1) at 4.11 eV; (+1/0) not settled. Not all of that study's levels are settled.", "At a charge of +3, it has 4 O at 1.76 to 1.81 Å, and 3 O atoms have moved 0.8 to 0.9 Å towards it. At a charge of +1, it has 3 O at 1.86 to 1.90 Å.", "Much of the conduction-band bottom lies on La, whose 4f levels r²SCAN misplaces, so the defect's levels are less sure than usual.", "HSE06 often makes so wide a gap too narrow, by a few tenths of an eV or, in the widest, by over 2 eV, so levels may lie further from one edge or both than is given, and one just inside the true gap may be missed."], "on_the_method": {"known_error": "This sort of defect wasn't checked systematically, but donors' levels deeper than 0.1 eV were 0.3 eV from measured ones on average, and anion vacancies' 0.5 eV."}}, "run_times": {"this_property": ["Our DFT code, r²SCAN single point (60 atoms, 12 k-points): 15 s on 16 vCPUs (AMD EPYC).", "Our DFT code, HSE06 single point with band energies (60 atoms, 6 k-points, bands at 1 k-point): 7.9 min on 32 vCPUs (AMD EPYC).", "Our DFT code, r²SCAN single point with band energies (60 atoms, 24 k-points, bands at 4 k-points): 22 s on 16 vCPUs (AMD EPYC).", "Our DFT code, r²SCAN DFPT Γ-point phonons, permittivity and Born charges with their ground state (60 atoms, 12 k-points, further k-points of its own for the field's response): 6.8 min on 16 vCPUs (AMD EPYC).", "pydefect, finite-size charge corrections, 14 runs: 2 s each on 4 vCPUs, summing to 28 s.", "Its runs, timed or not, include those on the perfect crystal, and the semilocal search for the defect's structures."]}}